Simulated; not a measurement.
{"formula": "LiY4ZnAl2", "space_group": "R-3m", "property": "optical response and colour of a metal", "method": {"name": "r²SCAN", "program": "dft", "known_error": "In our tests on 21 metals, its reflectance near 633 nm missed the measured one by 4 percentage points in the median, but by 19 to 28 in copper, TiN and AuAl₂, and in an earlier test by 38 in VN."}, "notes": ["The spectrum is that of independent particles, without local fields or spin–orbit coupling. The free electrons' damping isn't calculated, but taken as 0.1 eV. The transitions between bands are smeared by 0.1 eV, and their lifetimes, which would smooth peaks and dips, are left out.", "A reflectance is a flat surface's at normal incidence, and the colour is that of its mirror reflection in daylight. They and ε are means over polarisations. The film is free-standing and has that mean ε, and the sunlight is AM1.5G. The sphere is far smaller than the wavelength, and a value for a range is a mean over photon energy.", "The lowest plasmon is taken as the first energy at which ε₁ rises through zero with an ε₂ under 2, or under 5 if that zero is sharp. The strongest peak of energy loss can lie far higher. Over 8 eV ε₁ often grazes zero, so the plasmon can be many eV wide, and another zero could have counted. Its energy hasn't been tested against measurement."], "values": {"unscreened_plasma_energy_of_free_electrons_eV": 2.5, "polarisation_of_plasmon_and_onset": "none, as they are those of the mean ε", "lowest_plasmon_eV": 12.59, "interband_onset_eV": null, "reflectance_percent": {"450 nm": 52, "550 nm": 51, "633 nm": 53, "650 nm": 53}, "permittivity_at_633_nm": {"ε1": 2.9, "ε2": 22}, "interband_ε2": {"0.5 eV": 23, "0.75 eV": 46, "1 eV": 20, "1.25 eV": 20, "1.5 eV": 20, "2 eV": 21, "3 eV": 14, "5 eV": 4.2}, "colour_CIELAB": {"L*": 77, "a*": 2, "b*": 0, "C*": 2}, "sunlight_absorbed_by_an_opaque_piece_percent": 47, "daylight_through_a_10_nm_film_percent": 24, "width_of_hyperbolic_range_eV": 0.0, "absorption_of_a_small_sphere_in_water_um2_per_um3": {"400 to 700 nm": 15, "700 to 1350 nm": 5.5}, "mean_interband_ε2_from_800_to_2500_nm": 27}, "structure": {"cell": {"a": 5.123, "c": 25.139}, "sites": [["Li", "3a", 0, 0, 0], ["Y", "6c", 0, 0, 0.1279], ["Y", "6c", 0, 0, 0.3781], ["Zn", "3b", 0, 0, 0.5], ["Al", "6c", 0, 0, 0.2538]], "relaxed_in": "r²SCAN", "starting_structure": "a calculated one from the Alexandria database"}, "ground_state": {"method": "r²SCAN", "program": "dft", "energy_above_hull_meV_per_atom": 0, "magnetic_order": "none"}, "notes_on_the_results": {"notes": ["The free electrons' plasma energy is 2.50 eV (2.5 across c and 2.6 along c). The mean ε₁ first rises through zero at 0.40 eV, but with an ε₂ of 25 that is too damped to count as a plasmon. The lowest zero that is sharp, or has little loss, is the plasmon at 12.59 eV.", "Up to 8 eV, the mean ε₂ of the transitions between bands has local peaks of 52 at 0.7 eV and 5.8 at 6.1 eV. It is already over 1 at 0.3 eV, the lowest energy that is looked at, so no onset is given. A clear window, in which it stays under 1 just above the plasmon, is looked for only where the plasmon lies under 5 eV.", "Between 0.5 and 5 eV, a small sphere of it in water absorbs with its most prominent peak at 4.90 eV, where its cross-section for each volume is 116 μm² per μm³ and ε is −2.8 + 4.2i for the polarisation that absorbs most. The sphere's plasmon needs ε₁ near −3.5 and a small ε₂."]}, "run_times": {"this_property": ["r²SCAN single point with independent-particle optics (8 atoms, 392 k-points, 109 bands, k·p interpolation between the k-points): 2.0 min on 4 vCPUs (Intel Xeon)."]}}